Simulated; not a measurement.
{"formula": "Ge", "space_group": "Fd-3m", "property": "the elastic constants, and the bulk, shear and Young's moduli", "method": {"name": "small strains, starting from the crystal as relaxed in PBEsol", "program": "our DFT code", "run_in": "PBEsol", "as_run": ["Our DFT code strained the relaxed crystal, in PBEsol."], "in_general": "The cell is strained slightly along each independent direction, its atoms are relaxed, and the elastic constants are read from the stresses, in the ground state's own method and magnetic order. The moduli are Hill's means for a dense polycrystal at 0 K. They say how a perfect crystal gives at first, and nothing of when it yields or breaks. Our DFT code, VASP or ABINIT gives the forces and stresses, and our own scripts fit the constants to them. Outside our DFT code they also relax the atoms, and they correct VASP's stress for its cutoff."}, "notes": ["Our DFT code strained the relaxed crystal, in PBEsol."], "structure": {"origin_choice": 2, "cell": {"a": 5.676}, "sites": [["Ge", "8a", 0.125, 0.125, 0.125]], "relaxed_in": "PBEsol", "starting_structure": "a measured one from the Crystallography Open Database"}, "values": {"bulk_modulus_in_GPa": 67, "shear_modulus_in_GPa": 49, "Young's_modulus_in_GPa": 117}, "notes_on_the_results": {"notes": ["Elastic constants in GPa (atoms relaxed under strains of about 2%): C₁₁ = 115, C₁₂ = 43.9, C₄₄ = 59.9.", "A polycrystal, by Hill's mean: bulk modulus 67.5 GPa, shear modulus 48.5 GPa, Young's modulus 117 GPa, Poisson's ratio 0.21."]}, "run_times": {"this_calculation": ["Our DFT code, PBEsol relaxation in a fixed cell for the elastic constants, 2 runs (2 atoms, 20×20×20 k-mesh, 3 steps): 8 to 11 s each on 16 vCPUs (Intel Xeon)."]}}